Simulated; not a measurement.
{"formula": "Cu6Zn5In", "space_group": "Cmmm", "property": "Bader charges", "method": {"name": "r²SCAN, with Bader's analysis of the density", "program": "our DFT code", "known_error": "In our tests on over 100 crystals, our DFT code's and VASP's mean charges of an element differed by 0.01 e in the median, and by about 0.3 e at most, in perchlorates, where our DFT code's match a calculation with all the electrons."}, "notes": ["A Bader charge is not an oxidation state: in a salt it's usually smaller, and in an alloy it also counts how the atoms share the space.", "Our own script averages the atoms' charges, and gives any maximum of the density on a bond between two like atoms of a non-metal or metalloid to those atoms.", "Electrons between the atoms, as in an electride, count as an atom's unless the density has a maximum there."], "values": {"mean_charges_e": {"Cu": -0.19, "Zn": 0.17, "In": 0.25}, "mean_basin_volumes_Å3": {"Cu": 13.0, "Zn": 12.5, "In": 16.7}}, "structure": {"cell": {"a": 4.155, "b": 12.489, "c": 6.074}, "sites": [["Cu", "4k", 0, 0, 0.2298], ["Cu", "8n", 0, 0.3267, 0.2396], ["Zn", "2b", 0.5, 0, 0], ["Zn", "4i", 0, 0.1652, 0], ["Zn", "4j", 0, 0.1683, 0.5], ["In", "2c", 0.5, 0, 0.5]], "relaxed_in": "r²SCAN", "starting_structure": "a calculated one from the Alexandria database"}, "ground_state": {"method": "r²SCAN", "program": "our DFT code", "energy_above_hull_meV_per_atom": 32, "magnetic_order": "none"}, "notes_on_the_results": {"notes": ["The remaining notes are on the crystal's structure and ground state.", "The crystal's relaxation began in space group P2/m with 12 atoms in the primitive cell, and ended within 0.03 Å of the higher symmetry of space group Cmmm."]}, "run_times": {"this_property": ["Our DFT code, r²SCAN single point with Bader charges (12 atoms, 540 k-points): 21 s on 16 vCPUs (AMD EPYC)."]}}